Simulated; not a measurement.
{"step": "C2H5* → CH3* + CH2*", "face": "Mo₃Si(110)", "about": "Part of a network of reactions for the thermal atomic layer deposition of Mo3Si on itself. The slab was cut from the crystal at rev-vdW-DF2's lattice (a = 4.891 Å), and is 6.7 Å thick, with its lowest 44% of atoms held and Si outermost. In rev-vdW-DF2 it had the lowest surface energy of 15 endings of 5 low-index faces that aren't polar, each in its smallest cell, at chemical potentials midway between those of the film's equilibria with its two neighbouring solids. In rev-vdW-DF2's tests of this slab with Cl, CO and an adatom, a finer k-mesh than the energies' moved an energy of adsorption by up to 0.008 eV (0.5%), a wider cell (where the site was the same) by 0.005 eV (0.3%), and more held layers by 0.05 eV (3.1%), where the percentages are of those energies' mean size.", "method": "Plane-wave PAW DFT in our DFT code. rev-vdW-DF2 made the structures and vibrations, from starts that learned potentials proposed, and r²SCAN+rVV10, optB88-vdW and RPBE are single points on those structures. optB88-vdW is close kin to rev-vdW-DF2, so their agreement shows little, and RPBE has no dispersion, so it binds large fragments too weakly. A star marks what is adsorbed. Each fragment is alone in its cell on a clean face, where a film that grows is crowded and rough. Energies are electronic, with no zero-point energy unless they say so. The slab is Mo48Si24, with its lowest 32 atoms held, in a cell of 1.35 nm² by 25 Å, with a dipole correction. Its k-mesh is 2×2 shifted for structures and 3×3 shifted for energies, which are extrapolated from a Gaussian smearing of 0.2 eV. Each energy had a search for lower electronic states. rev-vdW-DF2's also tested for a magnet, and the other methods have spin only where it found one. Wavenumbers are with the slab held still, so by the reduced mass the stretch of a bond to one of its atoms is too low, by up to about half where that atom is much the lighter. Reactants and products are each at their lowest found, and apart, from runs that aren't among those timed here. Atoms count as bonded within 1.22 times the sum of their covalent radii plus 0.1 Å, and hollows of different stacking aren't told apart.", "search": "The learned potential PET-MAD began 18 scans and 40 guesses with the bonds half made, and refined the lowest, which it also tried at 24 other places. Another learned potential climbed from 32 copies of the lowest tops. DFT tried 3 of the lowest paths, and a lower one may exist. Moves between sites and conformers are taken to be faster than the step. One calculator jumped between all these structures, which is the likely cause of any warning on its trajectory's energy.", "known_errors": ["Against 15 barriers of small molecules on Ru, Rh, Ir and NiAl, derived from measurements (three are those of functionals that match molecular beams, one of them RPBE), the mean absolute error was 0.41 eV (46% of the mean size) in rev-vdW-DF2, 0.50 (55%) in r²SCAN+rVV10, 0.35 (39%) in optB88-vdW and 0.16 (18%) in RPBE. On average rev-vdW-DF2 put the 7 from the gas 0.56 eV (77%) too low, the 5 splittings on the surface 0.29 eV (31%) too low and the 3 recombinations 0.28 eV (22%) too high. In rev-vdW-DF2, 29 differences between them of over 0.2 eV (0.87 on average) were 58% off, and 86% had the right sign. So rev-vdW-DF2 missed our pass mark (0.2 eV and 25%, with differences under 50% off and 85% right in sign). RPBE met it. Trends between faces are barely tested. No measured case had a halogen, a precursor or a large ligand, or was on Mo or a silicide.", "A random 162 steps were searched again on PET-MAD alone, about three times as hard and from another seed. In rev-vdW-DF2 its top was over 0.1 eV lower (about 14% of a typical barrier) in 24, and that much higher in 11. Only 10 of the lower ones were converged saddles that lead to the products, and those were at most 0.5 eV lower.", "As a test of the program alone, VASP made r²SCAN+rVV10 single points on the same structures for 1099 steps of smaller fragments without spin. Its barriers differed from our DFT code's by a mean 0.004 eV (0.6% of their mean size), and by at most 0.03."], "outcome": "The top is a saddle that was converged on DFT's forces, with a negative curvature along its mode. DFT relaxations from its two sides gave the structures before and after it. Those could stop at 0.05 eV/Å, so either may be a shelf and no true minimum.", "top_above_the_reactants_eV": {"rev-vdW-DF2": 1.89, "r²SCAN+rVV10": 2.01, "optB88-vdW": 1.98, "RPBE": 2.18, "range": "0.29 eV, 14% of their mean size (0.12 eV without RPBE)"}, "reaction_energy_eV": {"rev-vdW-DF2": 0.3, "r²SCAN+rVV10": 0.31, "optB88-vdW": 0.3, "RPBE": 0.38, "range": "0.08 eV, 25% of their mean size (0.01 eV without RPBE)", "signs": "agree"}, "rates": {"about": "By transition-state theory, at kT/h over the highest in free energy of the top and the two sides, with no tunnelling, diffusion or count of equivalent paths. Where two fragments meet, a constant is per site, and is to be multiplied by both coverages. The adsorbate's atoms vibrate harmonically on a rigid slab, with imaginary modes and those under 50 cm⁻¹ raised to that, which understates the entropy of what is loosely bound.", "°C": [200, 300, 400], "forward": {"rev-vdW-DF2_zero_point_change_to_the_top_eV": -0.12, "rev-vdW-DF2_prefactor_over_the_top_at_300_°C_per_s": "5.9e+11", "log10_rate_constant_per_s": {"rev-vdW-DF2": [-7.1, -3.8, -1.4], "r²SCAN+rVV10": [-8.4, -4.9, -2.3], "optB88-vdW": [-8.1, -4.6, -2.1], "RPBE": [-10.2, -6.3, -3.6], "range": [3.1, 2.5, 2.2], "range_without_RPBE": [1.3, 1.1, 0.9]}}, "backward": {"rev-vdW-DF2_zero_point_change_to_the_top_eV": -0.01, "rev-vdW-DF2_prefactor_over_the_top_at_300_°C_per_s": "4.3e+11", "log10_rate_constant_per_s": {"rev-vdW-DF2": [-5.2, -2.3, -0.2], "r²SCAN+rVV10": [-6.4, -3.3, -1.1], "optB88-vdW": [-6.1, -3.0, -0.9], "RPBE": [-7.3, -4.0, -1.7], "range": [2.1, 1.7, 1.5], "range_without_RPBE": [1.2, 1.0, 0.9]}}}, "in_rev-vdW-DF2": {"apart": {"C2H5*": "C to 1 Si", "CH2*": "C to 1 Mo and 1 Si", "CH3*": "C to 1 Si"}, "along_the_path": {"before": {"eV_against_the_top_on_the_structures_mesh": -1.88, "parting_C1–C4_Å": 1.53, "bonded": "C to 1 Si"}, "top": {"eV_against_the_top_on_the_structures_mesh": 0.0, "parting_C1–C4_Å": 2.1, "bonded": "C to 2 Mo and 1 Si; H to 1 Mo; C to 1 Mo"}, "after": {"eV_against_the_top_on_the_structures_mesh": -1.53, "parting_C1–C4_Å": 4.22, "bonded": "C to 2 Mo and 1 Si; H to 1 Mo; C to 1 Si"}}, "at_the_top": {"bonds_to_the_slab_Å": {"C1–Si(s)": [1.91], "C1–Mo(s)": [2.34, 2.46], "H3–Mo(s)": [2.11], "C4–Mo(s)": [2.38]}, "own_bonds_Å": {"C1–H2": 1.1, "C1–H3": 1.14, "C4–H5": 1.11, "C4–H6": 1.09, "C4–H7": 1.09}, "bader_charge_e": -0.92, "bader_charges_e": {"C1": -0.86, "H2": 0.08, "H3": -0.01, "C4": -0.21, "H5": 0.04, "H6": 0.02, "H7": 0.02}, "work_function_eV": {"clean": 4.7, "with_it": 4.31}, "d_band_centre_of_the_bonded_atoms_when_clean_eV": -0.28, "largest_move_of_a_slab_atom_Å": 0.24, "wavenumbers_cm-1": "496i 163 178 295 316 372 466 638 683 776 811 983 1149 1359 1395 1411 2511 2851 2966 3012 3074", "structure_Å": "C1 0.00 0.00 1.24; H2 0.55 0.05 2.19; H3 -0.92 0.64 1.46; C4 -0.62 -1.86 1.99; H5 -1.06 -2.80 1.62; H6 0.28 -2.06 2.57; H7 -1.37 -1.33 2.59; Mo(s) -0.33 -1.68 -0.36; Mo(s) -1.14 1.25 -0.55; Si(s) 1.33 0.44 -0.06"}}, "run_times": ["a search for a fragment's poses with the learned potential PET-MAD (79 atoms): 259 s on 16 vCPUs (Intel Xeon).", "a search for a step's saddles with the learned potential PET-MAD (79 atoms): 1,354 s on 16 vCPUs (Intel Xeon).", "rev-vdW-DF2 search for a saddle and its ends in our DFT code, with the learned potential PET-MAD choosing the steps, 2 runs (79 atoms): 632 to 835 s each on 16 vCPUs (AMD EPYC, Intel Xeon).", "rev-vdW-DF2 relaxation of a slab in our DFT code (72 atoms): 31 s on 16 vCPUs (AMD EPYC).", "rev-vdW-DF2 single point on a slab in our DFT code, with a search for lower electronic states, 3 runs (72 to 79 atoms): 15 to 433 s each on 16 vCPUs (AMD EPYC, Intel Xeon).", "r²SCAN+rVV10 single point on a slab in our DFT code, with a search for lower electronic states, 2 runs (72 to 79 atoms): 108 to 438 s each on 16 vCPUs (AMD EPYC, Intel Xeon).", "optB88-vdW single point on a slab in our DFT code, with a search for lower electronic states, 2 runs (72 to 79 atoms): 43 to 52 s each on 16 vCPUs (AMD EPYC).", "RPBE single point on a slab in our DFT code, with a search for lower electronic states, 2 runs (72 to 79 atoms): 35 to 129 s each on 16 vCPUs (AMD EPYC, Intel Xeon).", "searches for saddles and their ends with a learned potential, and not DFT (79 atoms): 15 s on one shared H100.", "rev-vdW-DF2 force constants of an adsorbate by finite differences in our DFT code, 2 runs (79 atoms): 288 to 364 s each on 16 vCPUs (AMD EPYC)."]}